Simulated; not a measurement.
{"formula": "Na2Cr2SiS6", "space_group": "C2/m", "property": "Bader charges", "method": {"name": "r²SCAN, with Bader's analysis of the density", "program": "our DFT code", "known_error": "In our tests on over 100 crystals, our DFT code's and VASP's mean charges of an element differed by 0.01 e in the median, and by about 0.3 e at most, in perchlorates, where our DFT code's match a calculation with all the electrons."}, "notes": ["A Bader charge is not an oxidation state: in a salt it's usually smaller, and in an alloy it also counts how the atoms share the space.", "Our own script averages the atoms' charges, and gives any maximum of the density on a bond between two like atoms of a non-metal or metalloid to those atoms.", "The remaining notes are on the crystal's structure and ground state.", "r²SCAN can choose the wrong magnetic order, or give one to a crystal that really has none."], "caution": "The crystal's structure or ground state is in some doubt; see the notes after the results.", "structure": {"cell": {"a": 6.035, "b": 10.353, "c": 6.952, "beta": 106.87}, "sites": [["Na", "4g", 0, 0.1708, 0], ["Cr", "4h", 0, 0.3343, 0.5], ["Si", "2c", 0, 0, 0.5], ["S", "4i", 0.2504, 0, 0.305], ["S", "8j", 0.2263, 0.1614, 0.6932]], "relaxed_in": "r²SCAN", "starting_structure": "a calculated one from the Alexandria database"}, "values": {"mean_charges_e": {"Na": 0.86, "Cr": 1.42, "Si": 2.49, "S": -1.17}, "mean_basin_volumes_Å3": {"Na": 9.4, "Cr": 9.6, "Si": 5.6, "S": 27.2}}, "ground_state": {"method": "r²SCAN", "program": "our DFT code", "energy_above_hull_meV_per_atom": 17, "magnetic_order": "antiferromagnetic"}, "notes_on_the_results": {"notes": ["The remaining notes are on the crystal's structure and ground state.", "Without a U, the gap in r²SCAN of a compound with moments on an open d shell can be several times too narrow."]}, "run_times": {"this_property": ["Our DFT code, r²SCAN single point with Bader charges (22 atoms, 90 k-points, spin-polarised): 59 s on 16 vCPUs (Intel Xeon)."]}}